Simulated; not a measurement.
{"formula": "Ti3W", "space_group": "Fm-3m", "property": "pair of antisites", "of": {"defect": "Ti and W on each other's sites", "charge": 0}, "method": {"name": "r²SCAN supercell, relaxed in a fixed cell", "program": "dft", "known_error": "It wasn't checked against measurement; in seven tests a larger cell changed it by up to 0.34 eV, and may change it by more where the two atoms aren't neighbours or leave their sites."}, "notes": ["Those differ slightly, which adds to the error of any difference between the runs, and can by itself fail a check.", "Two nearby atoms of unlike elements, from among Ti and W, were exchanged in a ferromagnetic supercell of 64 atoms that repeats every 11.1 Å, and all atoms were relaxed in the fixed cell.", "An element's sites are numbered in the order in which the structure lists them.", "The values leave out spin–orbit coupling.", "The remaining notes are on the crystal's structure and ground state.", "r²SCAN can give a metal moments that are too large, or that the real one lacks, and can choose the wrong order."], "structure": {"cell": {"a": 6.418}, "sites": [["Ti", "4a", 0, 0, 0], ["Ti", "8c", 0.25, 0.25, 0.25], ["W", "4b", 0.5, 0.5, 0.5]], "relaxed_in": "r²SCAN", "starting_structure": "an ordered model of a disordered alloy, made by putting other elements into a structure from the Materials Project or the Crystallography Open Database and relaxing it with the learned potential PET-OMat"}, "values": {"energy_to_exchange_two_nearby_atoms_eV": -0.18}, "ground_state": {"method": "r²SCAN", "program": "dft", "energy_above_hull_meV_per_atom": 81, "magnetic_order": "ferromagnetic"}, "notes_on_the_results": {"notes": ["The cheapest pair is Ti2–W (2.78 Å), whose exchange takes −0.18 eV. Since that is below zero, the crystal is lower with some atoms exchanged than in this order.", "The mean distance to the atoms that were nearest to each site goes from 2.78 to 2.71 Å with W on Ti2's site (5 Ti and 3 W) and from 2.78 to 2.86 Å with Ti on W's site (1 W and 7 Ti, which end at 2.73 to 2.97 Å).", "The exchanged atoms' moments: W +0.0 μB, against −0.4 on its own site; Ti −0.5 μB, against +0.5 on its own site. Each is counted in a sphere whose size follows the atom's shortest bond, so part of a change can come from that. It changes the crystal's net moment by −2.15 μB.", "A learned potential (PET-OMat) finds the crystal itself ready to distort, which may be its own error, so DFT started from the undistorted crystal. Other minima weren't looked for, and one may be lower. Also relaxed: Ti1–W (3.21 Å), 0.71 eV higher. That comparison is only on the relaxation's coarser k-points.", "The remaining notes are on the crystal's structure and ground state.", "Another structure of this formula, one from Alexandria in space group P2_1/m, lies 12 meV per atom below the crystal."]}, "run_times": {"this_property": ["The learned potential PET-OMat, relaxations of a supercell with an antisite pair (64 atoms, 2 defect positions): 24 s on 16 vCPUs (AMD EPYC).", "r²SCAN relaxation in a fixed cell, 3 runs (64 atoms, 3×3×3 k-mesh, spin-polarised): from 3.6 min (3 steps) to 4.8 min (6 steps) on 16 vCPUs (AMD EPYC), summing to 12 min.", "r²SCAN single point, 7 runs (64 atoms, 3×3×3 k-mesh, spin-polarised): 92 s to 3.3 min each on 16 vCPUs (AMD EPYC), summing to 15 min.", "r²SCAN single point, 2 runs (4 atoms, spin-polarised): 6 s (432 k-points) and 12 s (3,456 k-points) on 4 vCPUs (AMD EPYC).", "r²SCAN single point, 2 runs (64 atoms, spin-polarised): 6.6 min (3×3×3 k-mesh) and 1.8 h (6×6×6 k-mesh) on 16 vCPUs (AMD EPYC).", "Together these used 38 vCPU-hours.", "Its runs, timed or not, include those on the perfect crystal."]}}